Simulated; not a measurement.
{"formula": "TaNi2Te2S", "space_group": "P2_1/m", "property": "electric field gradients and quadrupole couplings", "method": {"name": "r²SCAN+rVV10", "program": "our DFT code", "known_error": "In our tests on 74 crystals, 83 quadrupole couplings of various elements lay typically 10% from the measured ones, and within 25% four times in five, though small ones can be far off."}, "notes": ["The gradients are for atoms at rest. Vzz is the tensor's principal value of largest size. A coupling is the size of eQVzz/h, for the isotope's tabulated quadrupole moment Q (Stone, IAEA, INDC(NDS)-0833, 2021). A site's number counts its element's sites in the structure's order.", "Spin–orbit coupling is left out, which can move the gradients at and beside Ta and Te. In our tests it moved some heavy elements' by next to nothing, and Bi's in Bi₂Se₃ by over half."], "caution": "Some of these results are doubtful; see the notes after them.", "values": {"sites": {"Ni1": {"Vzz_1e21_V_per_m2": 2.73, "asymmetry": 0.35, "isotope": "61Ni", "quadrupole_coupling_size_MHz": 10.7, "highest_NQR_line_MHz": 5.45}, "Ni2": {"Vzz_1e21_V_per_m2": -4.54, "asymmetry": 0.64, "isotope": "61Ni", "quadrupole_coupling_size_MHz": 17.8, "highest_NQR_line_MHz": 9.48}, "Ta": {"Vzz_1e21_V_per_m2": -16.6, "asymmetry": 0.05, "isotope": "181Ta", "quadrupole_coupling_size_MHz": 1275, "highest_NQR_line_MHz": 273}, "Te1": {"Vzz_1e21_V_per_m2": -20.2, "asymmetry": 0.2}, "Te2": {"Vzz_1e21_V_per_m2": 13.9, "asymmetry": 0.56}, "S": {"Vzz_1e21_V_per_m2": -8.16, "asymmetry": 0.41, "Vzz_axis": "at 67° to its shortest bond (to Ni)", "isotope": "33S", "quadrupole_coupling_size_MHz": 13.7, "highest_NQR_line_MHz": 7.03}}}, "structure": {"cell": {"a": 7.224, "b": 3.693, "c": 10.032, "beta": 108.53}, "sites": [["Ni", "2e", 0.0484, 0.25, 0.4347], ["Ni", "2e", 0.585, 0.25, 0.0841], ["Ta", "2e", 0.2122, 0.25, 0.711], ["Te", "2e", 0.7063, 0.25, 0.4852], ["Te", "2e", 0.9689, 0.25, 0.1665], ["S", "2e", 0.5408, 0.25, 0.8513]], "relaxed_in": "r²SCAN+rVV10", "starting_structure": "a calculated one, made by putting other elements into a structure from the Materials Project or the Crystallography Open Database and relaxing it with the learned potential PET-OMat"}, "ground_state": {"method": "r²SCAN+rVV10", "program": "our DFT code", "energy_above_hull_meV_per_atom": 50, "magnetic_order": "none"}, "notes_on_the_results": {"notes": ["By Löwdin's projections, S's p orbital along the axis of Vzz holds 1.60 electrons, and the two across it 1.48 each on average. These counts move charge from anions to cations, so they compare only between sites with like neighbours, and to about 0.03 electron. In our tests an imbalance of under 0.2 electron followed the gradient poorly.", "The gradient at Ni1 and Ni2 is less sure than the known error says. In our repeats of gradients over 0.3 × 10²¹ V/m² that passed our other checks, our DFT code's and VASP's sizes differed by over a quarter at 17 of 48 sites of Ni and 12 of 44 of Ir, against 4% of all others.", "At Ni1, Ni2, Ta, Te1 and Te2, a coarser mesh of k-points may change the gradient by up to a quarter, or by 0.04 × 10²¹ V/m² where it is small."]}, "run_times": {"this_property": ["Our DFT code, r²SCAN+rVV10 single point with electric field gradients, 2 runs (12 atoms): 16 s (336 k-points) and 31 s (770 k-points) on 16 vCPUs (AMD EPYC).", "Our DFT code, r²SCAN+rVV10 single point (12 atoms, 336 k-points): 25 s on 16 vCPUs (AMD EPYC).", "Together these used 19 vCPU-minutes."]}}